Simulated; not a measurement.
{"material": "amorphous SiO₂/largely crystalline HfO₂ with an oxide layer of 50% Ba and 50% P", "family": "dipole layers between amorphous silica and largely crystalline hafnia", "design": {"dopant": "P", "codopant": "Ba", "share": 50}, "added_cations_1e14_per_cm2": {"Ba": 3.63, "P": 3.63}, "method": "Learned potentials made this structure. NEP89 quenched the two films, and PET-MAD relaxed them, and then, with every mass set to 25 u, melted the middle of the stack at 5000 K, held it at 3200 K for 4.5 ps, cooled it to 1400 K in 9 ps and then to 100 K, and relaxed it. r²SCAN at 500 eV (PAW, Γ point, dipole correction) then relaxed it for up to 12 steps, towards 0.12 eV/Å. Atoms tagged 0 stayed where the potentials put them, and those tagged 2 moved as one body. The undoped stacks' and crystalline oxides' values were calculated beforehand in the DFT code, with the same PAW files. A threshold shift is the vacuum step of a blank, which is the same stack with a layer of HfO₂, less this stack's. In trials with P alone, no chain of bonds joined the silica to the hafnia in 3 of 16 cells. The shift of such a cell is that of two separate faces with the oxide between them, and not of a bonded gate stack.", "check_against_measurements": "This method missed its check: for six elements, differences between mean shifts were 0.32 V off, where 0.25 was allowed and predicting no change gives 0.44. That supports a large change's direction, and not its size. The other quantities are unchecked. No measured shift was compared for Ba. No measured shift was compared for P.", "limits": "There is no silicon channel, gate metal or fixed charge, and the layer was put at the interface by hand. The potentials have no explicit long-range electrostatics. PET-MAD's energies favour large dipoles more than r²SCAN's do, so it probably exaggerates differences between layers. The slab's free faces can set its gap. The melt's height is fixed by an assumed volume for each oxide, which the added thickness mostly repeats.", "note": "This is one small glass. Its step scatters from glass to glass by 0.6 to 1.2 V, depending on the layer, so only the mean of many is a prediction. A state's shares are as the DFT code divides it among the atoms, and another division would give other shares.", "zero_of_the_shifts": "The blank only adds HfO₂ to HfO₂, which should shift nothing, yet its vacuum step lies 0.26 ± 0.05 V from that of the stack with no layer, for an unknown cause. So the zero of these shifts is unsure by about that much, and those from the blank were mostly more negative than the measured ones.", "threshold_shift_of_all_cells_V": {"mean": -0.84, "standard_error": 0.082, "cells": 128, "mean_from_the_stack_with_no_layer": -0.575}, "r2SCAN": {"vacuum_step_hafnia_less_silica_eV": -1.813, "slab_gap_eV": 3.597, "highest_filled_state_shares": {"O": 0.93, "Si": 0.0, "Hf": 0.04, "P": 0.01, "Ba": 0.02}, "lowest_empty_state_shares": {"O": 0.39, "Si": 0.0, "Hf": 0.61, "P": 0.0, "Ba": 0.0}, "threshold_shift_V": -0.573, "largest_force_left_eV_per_angstrom": 2.345, "dopants": {"Ba": {"effective_coordination_number": 5.87, "oxygen_bond_angstrom": 2.735, "share_of_its_oxygens_on_Si": 0.35, "share_of_its_oxygens_on_Hf": 0.48}, "P": {"effective_coordination_number": 3.91, "oxygen_bond_angstrom": 1.532, "share_of_its_oxygens_on_Si": 0.06, "share_of_its_oxygens_on_Hf": 0.69}}, "Si_O_Si_bridges": 46, "oxygens_on_one_Si": 4, "O_O_bonds": 0}, "structure_from_the_learned_potentials": {"cell_angstrom": [10.5, 10.5, 30.0], "elements": "O Si Si Si O O O Si O O O Si Si O Si O Si Si Si O Si O O Si O O O Si Si O O O O O Si O O Si O O Si O O O O Si O O Si O O O O Si O Si O O O Si Si O O Si O O O O O O O O Hf O O Hf O O O O Hf O O Hf Hf O Hf O O O Hf O Hf O O O O O Hf O Hf O O O Hf O O Hf O O Hf Hf O O Hf O O O O Hf Hf O O O O Hf O Hf O O Hf O O O Hf O O O Hf O Hf O O Hf P Ba O O O O O O O O O P Ba Ba O Ba O O O O P P", "tags": "1110001111100100011011100101100111000101100000110010101100000111001000012121221112122112221111122121211122121111212222112211112222121122222211211111111111111111111111", "positions_angstrom": [[4.198, 2.428, 11.801], [4.403, 4.011, 11.385], [6.248, 7.519, 9.146], [1.159, 3.825, 5.931], [6.919, 7.622, 5.947], [6.469, 1.469, 6.168], [10.231, 4.257, 9.941], [9.397, 3.404, 11.056], [10.295, 10.354, 12.786], [8.33, 10.479, 10.927], [6.133, 8.574, 12.679], [8.874, 3.632, 6.256], [10.361, 4.846, 8.432], [5.491, 0.659, 13.053], [3.841, 4.795, 5.735], [1.033, 4.197, 7.518], [7.846, 0.888, 6.845], [7.651, 1.101, 9.977], [3.704, 9.279, 10.009], [4.77, 3.497, 5.336], [7.042, 4.588, 12.679], [0.701, 0.634, 10.579], [6.09, 9.767, 15.188], [8.081, 8.376, 6.83], [1.217, 0.791, 8.168], [8.534, 4.312, 12.086], [1.856, 8.238, 7.348], [6.347, 9.918, 13.604], [1.007, 10.145, 9.375], [8.982, 2.022, 6.55], [10.392, 9.069, 8.8], [6.013, 4.301, 11.451], [4.918, 8.197, 9.885], [8.682, 8.234, 12.139], [2.26, 1.358, 7.065], [3.602, 4.779, 7.334], [3.718, 9.927, 8.558], [8.874, 9.843, 12.309], [2.317, 4.683, 5.142], [8.37, 2.51, 10.181], [4.959, 1.05, 11.561], [7.567, 8.204, 8.39], [1.594, 2.268, 5.916], [10.159, 4.002, 5.305], [4.715, 6.122, 5.413], [6.066, 3.047, 6.219], [3.592, 4.884, 12.421], [6.1, 1.194, 10.433], [0.318, 7.854, 7.824], [0.245, 6.421, 8.598], [2.091, 9.034, 10.067], [8.157, 9.908, 6.289], [8.23, 7.777, 16.413], [4.162, 3.597, 8.276], [10.317, 2.495, 12.015], [7.244, 7.502, 12.015], [7.372, 3.883, 5.694], [3.384, 2.216, 7.877], [7.768, 0.681, 8.431], [3.17, 9.232, 7.182], [5.41, 7.195, 6.423], [4.01, 4.049, 9.8], [6.958, 6.986, 10.51], [0.671, 1.099, 12.143], [5.585, 6.609, 7.938], [2.811, 0.039, 6.288], [4.008, 10.324, 11.173], [9.612, 7.793, 6.703], [8.996, 4.578, 7.579], [4.389, 8.449, 6.491], [5.712, 3.369, 7.791], [7.915, 10.29, 13.562], [4.243, 10.485, 24.429], [1.228, 6.957, 19.294], [5.715, 10.486, 23.044], [3.122, 10.282, 20.76], [2.95, 8.742, 24.801], [8.235, 6.984, 22.85], [6.597, 6.911, 19.467], [7.049, 8.772, 21.167], [0.645, 1.516, 19.422], [8.238, 3.485, 22.851], [0.038, 8.467, 17.268], [4.243, 3.485, 24.432], [6.827, 5.238, 23.335], [2.828, 5.074, 18.694], [0.603, 5.088, 18.707], [5.71, 6.986, 23.042], [0.144, 1.735, 24.852], [0.143, 8.736, 24.854], [6.084, 1.703, 19.15], [6.612, 1.87, 17.33], [8.575, 3.522, 20.741], [7.129, 1.702, 21.104], [1.776, 5.277, 21.259], [2.99, 10.486, 22.843], [5.391, 8.734, 24.857], [1.773, 8.674, 21.172], [9.495, 3.485, 24.432], [1.783, 10.31, 19.254], [1.576, 5.24, 23.33], [9.706, 1.834, 20.863], [9.556, 5.241, 20.181], [1.36, 3.39, 19.553], [1.58, 1.737, 23.329], [0.459, 6.989, 23.039], [3.27, 6.059, 16.394], [6.83, 1.735, 23.337], [4.675, 3.126, 19.778], [9.587, 8.704, 21.008], [5.682, 8.801, 19.371], [8.27, 7.043, 20.695], [5.715, 3.486, 23.045], [7.212, 5.208, 21.276], [1.579, 8.738, 23.327], [0.464, 10.487, 23.038], [0.142, 5.237, 24.854], [5.388, 5.237, 24.858], [2.16, 1.662, 21.112], [2.974, 3.674, 20.719], [9.493, 6.986, 24.431], [8.241, 10.479, 22.851], [4.293, 5.398, 20.971], [7.123, 10.325, 19.163], [7.208, 3.6, 19.28], [8.419, 10.473, 20.726], [2.988, 3.488, 22.848], [9.498, 10.483, 24.431], [8.201, 5.238, 24.805], [8.204, 1.738, 24.806], [0.366, 8.786, 19.42], [2.948, 5.242, 24.801], [4.267, 8.536, 20.795], [0.836, 1.554, 17.323], [6.828, 8.736, 23.335], [2.983, 6.995, 22.845], [0.462, 3.488, 23.039], [2.951, 1.739, 24.8], [4.24, 6.988, 24.43], [5.392, 1.735, 24.857], [2.892, 6.919, 20.623], [4.656, 0.273, 19.622], [8.201, 8.735, 24.808], [5.804, 5.008, 19.758], [0.029, 2.822, 16.96], [3.281, 2.375, 14.596], [6.534, 4.003, 14.067], [9.559, 2.57, 15.836], [4.114, 0.528, 16.191], [1.941, 1.288, 13.028], [9.788, 5.974, 17.294], [0.961, 4.033, 16.82], [3.895, 8.646, 15.326], [5.175, 5.206, 17.774], [9.73, 3.13, 18.316], [9.365, 7.459, 17.327], [7.49, 4.137, 16.413], [8.391, 0.067, 16.585], [8.999, 7.705, 18.861], [4.46, 6.504, 14.114], [3.969, 7.185, 18.698], [5.332, 9.136, 17.393], [9.718, 0.02, 19.116], [7.053, 6.233, 12.98], [4.703, 9.657, 16.076], [3.781, 5.918, 17.778]]}, "structure_after_r2SCAN": {"cell_angstrom": [10.5, 10.5, 30.0], "elements": "O Si Si Si O O O Si O O O Si Si O Si O Si Si Si O Si O O Si O O O Si Si O O O O O Si O O Si O O Si O O O O Si O O Si O O O O Si O Si O O O Si Si O O Si O O O O O O O O Hf O O Hf O O O O Hf O O Hf Hf O Hf O O O Hf O Hf O O O O O Hf O Hf O O O Hf O O Hf O O Hf Hf O O Hf O O O O Hf Hf O O O O Hf O Hf O O Hf O O O Hf O O O Hf O Hf O O Hf P Ba O O O O O O O O O P Ba Ba O Ba O O O O P P", "tags": "1110001111100100011011100101100111000101100000110010101100000111001000012121221112122112221111122121211122121111212222112211112222121122222211211111111111111111111111", "positions_angstrom": [[4.319, 2.326, 11.684], [4.498, 3.929, 11.325], [6.26, 7.499, 9.142], [1.159, 3.825, 5.931], [6.919, 7.622, 5.947], [6.469, 1.469, 6.168], [10.274, 4.196, 9.919], [9.45, 3.352, 11.054], [10.379, 10.238, 12.772], [8.54, 10.363, 10.803], [6.143, 8.499, 12.617], [8.874, 3.632, 6.256], [10.361, 4.846, 8.432], [5.464, 0.54, 13.119], [3.841, 4.795, 5.735], [1.033, 4.197, 7.518], [7.846, 0.888, 6.845], [7.745, 1.004, 9.987], [3.701, 9.234, 9.986], [4.77, 3.497, 5.336], [7.066, 4.487, 12.558], [0.793, 0.614, 10.605], [6.297, 9.478, 15.127], [8.081, 8.376, 6.83], [1.217, 0.791, 8.168], [8.602, 4.336, 12.019], [1.856, 8.238, 7.348], [6.411, 9.82, 13.563], [1.019, 10.139, 9.378], [8.982, 2.022, 6.55], [10.392, 9.069, 8.8], [6.09, 4.238, 11.276], [4.908, 8.15, 9.871], [8.7, 8.13, 12.134], [2.26, 1.358, 7.065], [3.602, 4.779, 7.334], [3.718, 9.927, 8.558], [8.96, 9.741, 12.222], [2.317, 4.683, 5.142], [8.397, 2.434, 10.234], [5.023, 0.906, 11.581], [7.567, 8.204, 8.39], [1.594, 2.268, 5.916], [10.159, 4.002, 5.305], [4.715, 6.122, 5.413], [6.066, 3.047, 6.219], [3.754, 4.715, 12.488], [6.224, 0.938, 10.529], [0.318, 7.854, 7.824], [0.245, 6.421, 8.598], [2.093, 8.979, 10.052], [8.157, 9.908, 6.289], [8.88, 6.94, 15.802], [4.162, 3.597, 8.276], [10.348, 2.438, 12.036], [7.244, 7.395, 12.014], [7.372, 3.883, 5.694], [3.384, 2.216, 7.877], [7.768, 0.681, 8.431], [3.17, 9.232, 7.182], [5.41, 7.195, 6.423], [3.974, 4.055, 9.791], [6.971, 6.937, 10.487], [0.752, 1.065, 12.188], [5.585, 6.609, 7.938], [2.811, 0.039, 6.288], [4.016, 10.224, 11.197], [9.612, 7.793, 6.703], [8.996, 4.578, 7.579], [4.389, 8.449, 6.491], [5.712, 3.369, 7.791], [7.948, 10.257, 13.393], [4.8, 9.596, 23.843], [1.823, 6.089, 18.722], [6.272, 9.597, 22.458], [3.694, 9.416, 20.209], [3.508, 7.853, 24.215], [8.793, 6.095, 22.264], [7.201, 6.049, 18.882], [7.613, 7.912, 20.603], [1.227, 0.639, 18.838], [8.796, 2.596, 22.265], [0.682, 7.619, 16.682], [4.8, 2.596, 23.846], [7.384, 4.349, 22.749], [3.37, 4.205, 17.925], [1.18, 4.228, 18.151], [6.268, 6.097, 22.456], [0.701, 0.846, 24.266], [0.701, 7.848, 24.268], [6.573, 0.85, 18.383], [7.503, 1.066, 16.718], [9.057, 2.624, 20.131], [7.69, 0.857, 20.454], [2.318, 4.37, 20.643], [3.547, 9.597, 22.257], [5.948, 7.845, 24.271], [2.307, 7.796, 20.597], [10.052, 2.596, 23.846], [2.377, 9.448, 18.665], [2.134, 4.351, 22.744], [10.267, 0.992, 20.236], [10.088, 4.378, 19.608], [1.981, 2.496, 18.902], [2.138, 0.848, 22.742], [1.016, 6.1, 22.453], [3.932, 5.456, 15.793], [7.388, 0.846, 22.751], [5.218, 2.292, 19.152], [10.135, 7.82, 20.418], [6.257, 7.931, 18.944], [8.875, 6.138, 20.095], [6.272, 2.597, 22.459], [7.736, 4.318, 20.686], [2.136, 7.849, 22.741], [1.021, 9.598, 22.452], [0.699, 4.348, 24.268], [5.946, 4.348, 24.272], [2.695, 0.787, 20.544], [3.548, 2.766, 20.142], [10.05, 6.097, 23.845], [8.798, 9.59, 22.265], [4.823, 4.499, 20.399], [7.677, 9.447, 18.531], [7.703, 2.755, 18.663], [8.943, 9.624, 20.107], [3.545, 2.599, 22.261], [10.055, 9.594, 23.845], [8.759, 4.349, 24.219], [8.761, 0.849, 24.22], [0.95, 7.918, 18.864], [3.505, 4.353, 24.215], [4.802, 7.637, 20.292], [1.26, 0.712, 16.743], [7.386, 7.847, 22.749], [3.541, 6.106, 22.259], [1.02, 2.599, 22.453], [3.509, 0.85, 24.214], [4.797, 6.099, 23.844], [5.949, 0.846, 24.271], [3.448, 6.042, 20.076], [5.347, -0.562, 19.384], [8.759, 7.846, 24.222], [6.328, 4.161, 19.156], [0.54, 2.024, 16.358], [3.766, 2.499, 14.393], [6.617, 3.667, 13.809], [10.085, 1.821, 15.226], [4.897, 0.361, 16.693], [2.039, 1.286, 13.043], [10.456, 5.145, 16.68], [1.552, 3.168, 16.219], [3.854, 8.989, 15.302], [5.734, 4.352, 17.138], [10.276, 2.412, 17.702], [10.001, 6.621, 16.729], [8.087, 3.435, 15.85], [9.122, -0.718, 15.995], [9.61, 6.829, 18.257], [3.793, 6.918, 13.74], [4.589, 6.265, 18.212], [5.459, 8.49, 17.133], [10.304, -0.858, 18.554], [6.995, 6.109, 12.933], [5.004, 9.478, 16.113], [4.377, 5.116, 17.176]]}, "run_times": ["melt and quench of 2 cells with the learned potential PET-MAD, 64 runs (166 atoms): 2,567 to 7,205 s each on 4 vCPUs (AMD EPYC, Intel Xeon).", "r²SCAN relaxation, 128 runs (166 atoms): 124 to 1,775 s each on 16 vCPUs (AMD EPYC, Intel Xeon).", "HSE06 single point, 4 runs (166 atoms): 391 to 830 s each on 16 vCPUs (AMD EPYC)."]}